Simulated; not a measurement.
{"formula": "CoTe6O13", "space_group": "P-1", "property": "altermagnetism and spin splitting", "method": {"name": "r²SCAN+U (U = 2.3 eV on Co)", "program": "dft", "known_error": "Its classing of a given order agreed with a second analysis for all 137 antiferromagnets in our tests, so it is as sure as the calculated order and structure."}, "notes": ["The values leave out spin–orbit coupling.", "The remaining notes are on the crystal's structure and ground state.", "The crystal's structure is within 0.1 Å of space group R-3.", "In our tests on oxides, the gap in r²SCAN with a U missed measured ones by 0.5 eV on average, and was about as often too wide as too narrow.", "r²SCAN+U can choose the wrong magnetic order, or give one to a crystal that really has none.", "With a U, an order of the d orbitals can distort a crystal far more than it really does."], "structure": {"cell": {"a": 8.655, "b": 8.704, "c": 8.712, "alpha": 71.67, "beta": 71.95, "gamma": 71.95}, "sites": [["Co", "2i", 0.2429, 0.2452, 0.2425], ["Te", "2i", 0.03, 0.9204, 0.3236], ["Te", "2i", 0.0779, 0.6768, 0.9721], ["Te", "2i", 0.1683, 0.4857, 0.5584], ["Te", "2i", 0.3252, 0.0276, 0.9213], ["Te", "2i", 0.4383, 0.836, 0.5118], ["Te", "2i", 0.4873, 0.5578, 0.1672], ["O", "2i", 0.0468, 0.3805, 0.1331], ["O", "2i", 0.1031, 0.422, 0.3972], ["O", "2i", 0.1117, 0.8754, 0.8018], ["O", "2i", 0.1257, 0.1981, 0.8873], ["O", "2i", 0.1372, 0.0432, 0.3803], ["O", "2i", 0.1975, 0.6992, 0.4466], ["O", "2i", 0.1985, 0.8859, 0.1252], ["O", "2i", 0.2988, 0.5544, 0.804], ["O", "2i", 0.3821, 0.1329, 0.0449], ["O", "2i", 0.3973, 0.1033, 0.4216], ["O", "2i", 0.4134, 0.4118, 0.4122], ["O", "2i", 0.4209, 0.3969, 0.1033], ["O", "2i", 0.448, 0.195, 0.6997]], "relaxed_in": "r²SCAN+U (U = 2.3 eV on Co)", "starting_structure": "a measured one from the Crystallography Open Database"}, "values": {"is_altermagnet": false, "largest_spin_moment_within_a_sphere_μB": 2.62}, "ground_state": {"method": "r²SCAN+U", "program": "dft", "energy_above_hull_meV_per_atom": 6, "magnetic_order": "antiferromagnetic"}, "notes_on_the_results": {"notes": ["In the calculated order, spins are opposed in all of the Co–Co pairs at 6.55 Å and in all at 6.59 Å. The real crystal's pattern can be another.", "It isn't an altermagnet, since an inversion takes one spin's atoms to the other's, which makes the two spins' bands the same at every k-point. None of the orders that were searched is one.", "The remaining notes are on the crystal's structure and ground state.", "The crystal's relaxation began in space group R-3 with 40 atoms in the primitive cell, and didn't keep that symmetry."]}}